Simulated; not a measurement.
{"formula": "MnFeAlS4", "space_group": "P4_122", "property": "orbital make-up of the electronic states", "method": {"name": "r²SCAN, with Löwdin's projections of the states", "program": "our DFT code", "known_error": "In our tests on 61 crystals, our DFT code and VASP agreed within 0.05 eV on a centre and 1 point on a share nine times in ten, but another choice of orbitals often changes a share by 10 to 60% of itself, and typically moves a centre by 0.1 eV, or by 0.3 for an early metal's d and 0.7 for a metal's p."}, "notes": ["Our DFT code projects the states on free atoms' orbitals, made orthogonal by Löwdin's method, and our own script averages over energy, so counts and shares are approximate.", "A shell's centre is the mean energy of the middle 80% of its filled states, over all its element's atoms, and its marks are the means around their 10% and 90% points. Its count includes its share of the bonds, so a formally empty shell has one too.", "Energies are from the valence-band top, and states are counted down to −12 eV, or −17 for Al 3p and S 3p. A shell may have gaps between its marks, so its centre is a mean and needn't be a level. Weight in a distant band can pull a mark far out, and the centre too.", "The shares of the highest filled and the lowest empty state are means over any states that are degenerate with them. Those within 0.3 eV can differ, since a flatter band nearby can outweigh that state.", "The rest of the states lies in shells that aren't named, such as most elements' outer s, or in no orbital, as between the atoms. Most metals' empty p shells aren't projected on, so their neighbours' counts and shares take in part of that weight.", "The remaining notes are on the crystal's structure and ground state.", "r²SCAN's large moments can open a gap in a chalcogenide or pnictide of Fe, Co or Ni that is really a metal, as FeSe is, though a real gap may also be over twice as wide.", "r²SCAN can choose the wrong magnetic order, or give one to a crystal that really has none."], "structure": {"cell": {"a": 7.162, "c": 10.089}, "sites": [["Mn", "4c", 0.2527, 0.2527, 0.375], ["Fe", "4a", 0, 0.2439, 0], ["Al", "4b", 0.5, 0.2495, 0], ["S", "8d", 0.0167, 0.2537, 0.7563], ["S", "8d", 0.2522, 0.4793, 0.9887]], "relaxed_in": "r²SCAN", "starting_structure": "a calculated one from the Open Quantum Materials Database"}, "values": {"filled_shells": {"Mn 3d": {"electrons_per_atom": 5.3, "centre_eV": -2.89, "lower_mark_eV": -4.6, "upper_mark_eV": -1.1}, "Fe 3d": {"electrons_per_atom": 6.0, "centre_eV": -4.72, "lower_mark_eV": -5.9, "upper_mark_eV": -1.7}, "Al 3p": {"electrons_per_atom": 1.7, "centre_eV": null, "lower_mark_eV": null, "upper_mark_eV": -2.6}, "S 3p": {"electrons_per_atom": 4.9, "centre_eV": -3.36, "lower_mark_eV": -5.9, "upper_mark_eV": -1.1}}, "shares_within_0.3_eV_of_the_valence_band_top_percent": {"S 3p": 66, "Mn 3d": 21, "Fe 3d": 8, "Al 3p": 1, "the rest": 4}, "shares_within_0.3_eV_of_the_conduction_band_bottom_percent": {"Fe 3d": 85, "S 3p": 6, "Mn 3d": 1, "the rest": 7}, "shares_of_the_highest_filled_state_percent": {"S 3p": 71, "Mn 3d": 23, "Fe 3d": 2, "Al 3p": 2, "the rest": 3}, "shares_of_the_lowest_empty_state_percent": {"Fe 3d": 79, "S 3p": 6, "Mn 3d": 2, "the rest": 13}}, "ground_state": {"method": "r²SCAN", "program": "our DFT code", "energy_above_hull_meV_per_atom": 35, "magnetic_order": "ferrimagnetic"}, "notes_on_the_results": {"notes": ["Part of Al 3p lies far down, among the s bands, which pull its lower mark down to −13.7 eV, and can pull its centre too, which comes out at −7.98 eV, so neither is given as a value."]}, "run_times": {"this_property": ["Our DFT code, r²SCAN single point with density of states (28 atoms, 100 k-points, 384-point k-mesh for the density of states, spin-polarised): 3.1 min on 16 vCPUs (AMD EPYC)."]}}